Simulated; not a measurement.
{"material": "amorphous Al₀.₈Ge₀.₂O₁.₆ on Ge", "family": "amorphous insulators on silicon, germanium and other cubic channels", "design": {"channel": "Ge", "host": "Al", "guest": "Ge", "share": 0.2, "nitrogen": 0}, "what": "one periodic stack of amorphous Al₀.₈Ge₀.₂O₁.₆ and Ge(001), with two interfaces", "formula": "Al44Ge99O104", "method": "A stack is periodic, with two abrupt interfaces on Ge(001), and has no native oxide, interlayer, hydrogen or fixed charge. The insulator has just enough extra anions to take the electrons of the faces' cut bonds. The insulator was melted and quenched between the faces by the learned potential PET-MAD, with every mass set to 25 u, under restraints that keep the channel whole, its back bonds free of anions, the anions apart and the film unpolarised. Then r²SCAN relaxed it for up to about eight steps at one k-point, with the channel's inner planes held, and lined up the two sides by the potentials at their atoms. The insulator's edges are medians over 6 cells of the glass alone, which PET-MAD quenched and r²SCAN relaxed. They are from PBE0 with 1/ε∞ of exact exchange, in one snapshot of PET-MAD's zero-point and 300 K vibrations. The channel's edges are HSE06's at r²SCAN's lattice, with the valence edge raised as spin–orbit coupling raises r²SCAN's. The code is our DFT code, but for the channel's lattice and spin–orbit shift and the glass's ε∞, which are VASP's.", "check_against_measurements": {"summary": "This method failed its check, against internal photoemission from one group on 12 channels and photoemission from seven groups on silicon. Between channels, a change in the insulator's conduction edge over the channel's valence edge was 0.68 eV off (root mean square), where 0.5 was allowed and predicting no change gives 0.70. A change of insulator was 0.69 eV off for electrons, against 0.64, and 0.87 for holes, against 0.92. Without silica, both were about twice as far off as predicting no change. Against internal photoemission, the conduction edges of insulators other than silica lay 0.5 eV too low on silicon, on average, and 0.5 eV too high on germanium. Barriers for holes were 0.7 eV too high on average, and Al₂O₃'s and HfO₂'s on silicon 0.9 to 2.3 eV too high. Nine of the alloy channels weren't compared, SiGe among them. The channel's gap, which the barrier for electrons subtracts, is unchecked, as are the density, the permittivity and the bonds.", "properties": {}}, "caveats": ["The potential feels no long-range field, and it sets where the ions near the interface end up, and so the interface's dipole. Melting eight pairs again in r²SCAN moved their mean barriers by up to 0.7 eV, and the standard errors leave that out.", "A stack has a gap if r²SCAN gives it over 0.3 eV at its one k-point. The others are averaged in, and the mean is unsound if they are the majority.", "By our own rule, a cell is partly crystallised if its cations' strongest Bragg peak is over half a perfect crystal's. Glassy ones have 0.15 to 0.4 of it, and some lie between.", "The hybrid's gaps of these glasses can miss those of real films by about 2 eV either way. Silica's is 9.9 eV against a measured 8.9 (Afanas'ev and Stesmans, 2000)."], "against_photoemission": "This very pair wasn't compared. In the check's Al₂O₃ on Ge, the insulator's conduction edge over the channel's valence edge is 0.58 eV above one group's measured value, and the barrier for holes is 0.48 eV above what follows from that group's gap of the insulator. This design may miss by another amount.", "this_stack": {"electron_barrier_ev": null, "hole_barrier_ev": null, "r2scan_gap_at_one_k_point_ev": 0.182}, "mean_of_all_stacks": {"electron_barrier_ev": null, "hole_barrier_ev": null, "percent_with_a_gap": 40.0}, "partly_crystallised": false, "strongest_bragg_peak_of_the_cations": 0.317, "mean_atom_of_the_channel_faces": {"bonds_to_insulator_anions": 2.0, "bonds_to_insulator_cations": 0.0, "bonds_along_the_face": 0.0, "share_with_under_four_bonds": 0.0}, "largest_force_left_ev_angstrom": 0.074, "quench_ps": 14.1, "structure_from_learned_potential": {"lattice_angstrom": [[11.361, 0.0, 0.0], [0.0, 11.361, 0.0], [0.0, 0.0, 31.648]], "sites_fractional": [["Ge", 0.0013, 0.0012, 0.4525], ["Ge", 0.2914, 0.2843, 0.4374], ["Ge", 0.9893, 0.4785, 0.4509], ["Ge", 0.27, 0.7867, 0.4518], ["Ge", 0.4832, 0.0074, 0.4519], ["Ge", 0.7724, 0.2772, 0.4495], ["Ge", 0.4937, 0.4862, 0.4476], ["Ge", 0.7819, 0.7808, 0.4481], ["Ge", 0.1308, 0.3856, 0.402], ["Ge", 0.3933, 0.1358, 0.3981], ["Ge", 0.1316, 0.886, 0.405], ["Ge", 0.3762, 0.6329, 0.4083], ["Ge", 0.6326, 0.3804, 0.4027], ["Ge", 0.8843, 0.1355, 0.4065], ["Ge", 0.6276, 0.8871, 0.4084], ["Ge", 0.8857, 0.6283, 0.4067], ["Ge", 0.0065, 0.2544, 0.3595], ["Ge", 0.2558, 0.0075, 0.3591], ["Ge", 0.0066, 0.7553, 0.3608], ["Ge", 0.2549, 0.512, 0.3596], ["Ge", 0.515, 0.2588, 0.356], ["Ge", 0.7552, 0.0069, 0.3618], ["Ge", 0.5039, 0.7555, 0.3624], ["Ge", 0.7563, 0.5082, 0.3601], ["Ge", 0.125, 0.125, 0.3141], ["Ge", 0.375, 0.375, 0.3141], ["Ge", 0.125, 0.625, 0.3141], ["Ge", 0.375, 0.875, 0.3141], ["Ge", 0.625, 0.125, 0.3141], ["Ge", 0.875, 0.375, 0.3141], ["Ge", 0.625, 0.625, 0.3141], ["Ge", 0.875, 0.875, 0.3141], ["Ge", 0.0, 0.0, 0.2692], ["Ge", 0.25, 0.25, 0.2692], ["Ge", 0.0, 0.5, 0.2692], ["Ge", 0.25, 0.75, 0.2692], ["Ge", 0.5, 0.0, 0.2692], ["Ge", 0.75, 0.25, 0.2692], ["Ge", 0.5, 0.5, 0.2692], ["Ge", 0.75, 0.75, 0.2692], ["Ge", 0.125, 0.375, 0.2244], ["Ge", 0.375, 0.125, 0.2244], ["Ge", 0.125, 0.875, 0.2244], ["Ge", 0.375, 0.625, 0.2244], ["Ge", 0.625, 0.375, 0.2244], ["Ge", 0.875, 0.125, 0.2244], ["Ge", 0.625, 0.875, 0.2244], ["Ge", 0.875, 0.625, 0.2244], ["Ge", 0.0, 0.25, 0.1795], ["Ge", 0.25, 0.0, 0.1795], ["Ge", 0.0, 0.75, 0.1795], ["Ge", 0.25, 0.5, 0.1795], ["Ge", 0.5, 0.25, 0.1795], ["Ge", 0.75, 0.0, 0.1795], ["Ge", 0.5, 0.75, 0.1795], ["Ge", 0.75, 0.5, 0.1795], ["Ge", 0.125, 0.125, 0.1346], ["Ge", 0.375, 0.375, 0.1346], ["Ge", 0.125, 0.625, 0.1346], ["Ge", 0.375, 0.875, 0.1346], ["Ge", 0.625, 0.125, 0.1346], ["Ge", 0.875, 0.375, 0.1346], ["Ge", 0.625, 0.625, 0.1346], ["Ge", 0.875, 0.875, 0.1346], ["Ge", 0.9936, 0.0045, 0.0904], ["Ge", 0.2547, 0.2501, 0.0899], ["Ge", 0.001, 0.4984, 0.086], ["Ge", 0.2551, 0.7489, 0.0911], ["Ge", 0.5043, 0.9902, 0.0894], ["Ge", 0.7445, 0.2578, 0.0894], ["Ge", 0.4963, 0.5011, 0.0878], ["Ge", 0.7555, 0.7468, 0.0861], ["Ge", 0.1384, 0.3764, 0.0431], ["Ge", 0.3757, 0.1152, 0.048], ["Ge", 0.1221, 0.8719, 0.052], ["Ge", 0.3824, 0.6376, 0.0429], ["Ge", 0.6095, 0.3666, 0.0421], ["Ge", 0.8768, 0.141, 0.0462], ["Ge", 0.6293, 0.8713, 0.041], ["Ge", 0.8774, 0.6216, 0.0366], ["Ge", 0.0351, 0.2278, 0.0001], ["Ge", 0.2286, 0.0072, 0.0071], ["Ge", 0.0397, 0.7384, 0.999], ["Ge", 0.2466, 0.5251, 0.9993], ["Ge", 0.5098, 0.2023, 0.9969], ["Ge", 0.7444, 0.0223, 0.0039], ["Ge", 0.5277, 0.7311, 0.9906], ["Ge", 0.7227, 0.5026, 0.9977], ["O", 0.5851, 0.2128, 0.8171], ["Al", 0.4101, 0.6132, 0.8246], ["O", 0.3607, 0.9567, 0.7057], ["Al", 0.724, 0.5134, 0.6668], ["Al", 0.0144, 0.8446, 0.8566], ["O", 0.5312, 0.5519, 0.8019], ["O", 0.4001, 0.912, 0.548], ["O", 0.3091, 0.837, 0.7667], ["Al", 0.1124, 0.4529, 0.7657], ["O", 0.7894, 0.6095, 0.7144], ["Al", 0.6844, 0.0975, 0.6799], ["O", 0.0054, 0.2963, 0.8606], ["Al", 0.6615, 0.6076, 0.5275], ["Al", 0.647, 0.1149, 0.5254], ["Al", 0.4531, 0.0897, 0.8184], ["O", 0.1787, 0.4556, 0.8922], ["O", 0.0774, 0.1888, 0.7144], ["O", 0.0587, 0.836, 0.9539], ["O", 0.287, 0.9325, 0.964], ["O", 0.2099, 0.7786, 0.5022], ["Al", 0.771, 0.3932, 0.902], ["Al", 0.2907, 0.8237, 0.8238], ["O", 0.1632, 0.9378, 0.576], ["Ge", 0.597, 0.303, 0.7091], ["O", 0.6332, 0.1151, 0.9801], ["O", 0.3755, 0.0358, 0.6177], ["O", 0.3986, 0.1488, 0.7655], ["Al", 0.6361, 0.2797, 0.6077], ["Al", 0.3415, 0.2821, 0.7401], ["O", 0.1085, 0.0915, 0.9837], ["Ge", 0.178, 0.6489, 0.6935], ["Al", 0.8577, 0.6262, 0.8747], ["O", 0.0902, 0.387, 0.6635], ["O", 0.0602, 0.0497, 0.505], ["O", 0.413, 0.3487, 0.8865], ["O", 0.8114, 0.1172, 0.8251], ["O", 0.3368, 0.6215, 0.704], ["Ge", 0.1577, 0.2531, 0.6716], ["Al", 0.4775, 0.796, 0.5752], ["Al", 0.0533, 0.2211, 0.9032], ["Al", 0.7194, 0.2213, 0.7895], ["O", 0.5494, 0.8927, 0.6107], ["O", 0.2902, 0.8031, 0.8883], ["Al", 0.7472, 0.8473, 0.8876], ["O", 0.7654, 0.7051, 0.9073], ["Al", 0.3736, 0.7827, 0.7182], ["O", 0.3247, 0.7293, 0.5805], ["O", 0.9941, 0.4646, 0.5841], ["Ge", 0.2885, 0.5832, 0.5972], ["O", 0.7711, 0.7992, 0.5898], ["Ge", 0.6672, 0.7261, 0.7144], ["O", 0.7581, 0.4148, 0.9556], ["Al", 0.9636, 0.9599, 0.934], ["O", 0.5292, 0.9766, 0.7868], ["Ge", 0.7901, 0.1076, 0.8841], ["O", 0.2059, 0.1668, 0.892], ["Al", 0.4695, 0.0298, 0.7376], ["O", 0.6957, 0.8258, 0.8356], ["O", 0.8991, 0.8868, 0.8918], ["Al", 0.2608, 0.8416, 0.5484], ["O", 0.8533, 0.9571, 0.9731], ["O", 0.1744, 0.5946, 0.6351], ["O", 0.0995, 0.2975, 0.5293], ["O", 0.4585, 0.773, 0.8345], ["O", 0.7915, 0.2654, 0.5949], ["Al", 0.8147, 0.4366, 0.5908], ["O", 0.4605, 0.1431, 0.8719], ["O", 0.6029, 0.2259, 0.6596], ["O", 0.3883, 0.3793, 0.4668], ["O", 0.4054, 0.2085, 0.9569], ["O", 0.9345, 0.1071, 0.9088], ["O", 0.8778, 0.9026, 0.4567], ["O", 0.7178, 0.7939, 0.7618], ["Al", 0.8205, 0.7559, 0.8005], ["Al", 0.3254, 0.4727, 0.9035], ["O", 0.314, 0.9955, 0.8319], ["Ge", 0.9324, 0.1592, 0.7205], ["O", 0.9619, 0.4606, 0.7418], ["O", 0.9943, 0.69, 0.8589], ["O", 0.8809, 0.3776, 0.4677], ["Al", 0.4297, 0.7401, 0.8929], ["O", 0.6988, 0.9948, 0.8981], ["Al", 0.0467, 0.4421, 0.8651], ["O", 0.7278, 0.3858, 0.7907], ["O", 0.5588, 0.0118, 0.691], ["O", 0.9539, 0.7, 0.7751], ["O", 0.0562, 0.5282, 0.4974], ["O", 0.6448, 0.4258, 0.8693], ["O", 0.2274, 0.3582, 0.7626], ["Al", 0.43, 0.0667, 0.5607], ["O", 0.6613, 0.4292, 0.6208], ["O", 0.0654, 0.0789, 0.8197], ["O", 0.7225, 0.3944, 0.7054], ["O", 0.1385, 0.1555, 0.63], ["O", 0.3377, 0.482, 0.959], ["O", 0.0709, 0.5078, 0.8154], ["O", 0.4328, 0.7821, 0.6636], ["Al", 0.1826, 0.0486, 0.8537], ["O", 0.7191, 0.2415, 0.8934], ["O", 0.7798, 0.6109, 0.8246], ["O", 0.231, 0.1711, 0.4671], ["O", 0.7252, 0.985, 0.5307], ["Al", 0.1699, 0.1699, 0.5163], ["O", 0.8439, 0.1567, 0.6753], ["O", 0.1096, 0.9497, 0.8914], ["O", 0.5878, 0.548, 0.4835], ["O", 0.895, 0.4805, 0.8868], ["O", 0.6211, 0.6101, 0.981], ["Al", 0.0214, 0.5097, 0.6403], ["O", 0.9503, 0.0616, 0.587], ["Ge", 0.9322, 0.0321, 0.8013], ["O", 0.4744, 0.3632, 0.729], ["O", 0.1319, 0.8256, 0.8202], ["O", 0.7105, 0.2213, 0.4948], ["Al", 0.4518, 0.9397, 0.6548], ["O", 0.7142, 0.8253, 0.6768], ["O", 0.5992, 0.6071, 0.6797], ["Al", 0.4513, 0.6254, 0.665], ["Al", 0.0217, 0.9704, 0.5539], ["Al", 0.0988, 0.6659, 0.808], ["Al", 0.5808, 0.8268, 0.7956], ["O", 0.1457, 0.6353, 0.9801], ["Al", 0.2006, 0.8645, 0.9263], ["Al", 0.664, 0.5045, 0.821], ["O", 0.1363, 0.5996, 0.7457], ["Ge", 0.0937, 0.4435, 0.5426], ["Al", 0.9451, 0.6157, 0.7294], ["O", 0.9501, 0.8498, 0.5347], ["O", 0.5643, 0.1709, 0.5713], ["Al", 0.2299, 0.0657, 0.6025], ["O", 0.4983, 0.7791, 0.9395], ["O", 0.658, 0.1756, 0.7356], ["O", 0.7475, 0.7406, 0.5023], ["O", 0.5213, 0.7633, 0.7417], ["O", 0.2654, 0.6561, 0.816], ["O", 0.3009, 0.2435, 0.6884], ["Al", 0.8257, 0.3999, 0.7486], ["O", 0.8613, 0.5005, 0.6406], ["O", 0.7311, 0.0342, 0.6303], ["O", 0.561, 0.6895, 0.5548], ["O", 0.7641, 0.5128, 0.5477], ["O", 0.4096, 0.5896, 0.8812], ["Ge", 0.201, 0.9296, 0.736], ["O", 0.0192, 0.6302, 0.6804], ["O", 0.204, 0.8017, 0.6959], ["O", 0.9091, 0.0261, 0.7467], ["O", 0.8634, 0.2499, 0.7581], ["Ge", 0.7993, 0.853, 0.5405], ["Al", 0.6975, 0.8808, 0.6268], ["Al", 0.5573, 0.2842, 0.8669], ["O", 0.2818, 0.129, 0.553], ["Al", 0.3562, 0.2101, 0.9048], ["O", 0.3806, 0.8944, 0.4597], ["O", 0.2347, 0.4978, 0.5562], ["O", 0.5063, 0.0734, 0.5029], ["Al", 0.8502, 0.1318, 0.6164], ["O", 0.9109, 0.8869, 0.8147], ["O", 0.0256, 0.2935, 0.9512], ["O", 0.4149, 0.5393, 0.6219]]}, "structure_after_r2scan": {"lattice_angstrom": [[11.361, 0.0, 0.0], [0.0, 11.361, 0.0], [0.0, 0.0, 31.648]], "sites_fractional": [["Ge", 0.9924, 0.993, 0.4537], ["Ge", 0.2847, 0.2759, 0.4391], ["Ge", 0.9775, 0.4723, 0.4515], ["Ge", 0.2609, 0.7801, 0.4511], ["Ge", 0.4754, 0.9985, 0.4517], ["Ge", 0.7626, 0.2669, 0.4502], ["Ge", 0.4862, 0.4784, 0.4469], ["Ge", 0.7743, 0.7738, 0.4492], ["Ge", 0.1254, 0.3812, 0.4036], ["Ge", 0.3875, 0.1304, 0.3982], ["Ge", 0.1247, 0.883, 0.4044], ["Ge", 0.3708, 0.6276, 0.4075], ["Ge", 0.6273, 0.3736, 0.4023], ["Ge", 0.88, 0.13, 0.4065], ["Ge", 0.624, 0.8829, 0.4084], ["Ge", 0.879, 0.6237, 0.4069], ["Ge", 0.0032, 0.2511, 0.3602], ["Ge", 0.2517, 0.0036, 0.3593], ["Ge", 0.0015, 0.7512, 0.361], ["Ge", 0.2499, 0.5065, 0.36], ["Ge", 0.5093, 0.2538, 0.3562], ["Ge", 0.752, 0.003, 0.3619], ["Ge", 0.5005, 0.7523, 0.3626], ["Ge", 0.7519, 0.5033, 0.3603], ["Ge", 0.125, 0.125, 0.3141], ["Ge", 0.375, 0.375, 0.3141], ["Ge", 0.125, 0.625, 0.3141], ["Ge", 0.375, 0.875, 0.3141], ["Ge", 0.625, 0.125, 0.3141], ["Ge", 0.875, 0.375, 0.3141], ["Ge", 0.625, 0.625, 0.3141], ["Ge", 0.875, 0.875, 0.3141], ["Ge", 0.0, 0.0, 0.2692], ["Ge", 0.25, 0.25, 0.2692], ["Ge", 0.0, 0.5, 0.2692], ["Ge", 0.25, 0.75, 0.2692], ["Ge", 0.5, 0.0, 0.2692], ["Ge", 0.75, 0.25, 0.2692], ["Ge", 0.5, 0.5, 0.2692], ["Ge", 0.75, 0.75, 0.2692], ["Ge", 0.125, 0.375, 0.2244], ["Ge", 0.375, 0.125, 0.2244], ["Ge", 0.125, 0.875, 0.2244], ["Ge", 0.375, 0.625, 0.2244], ["Ge", 0.625, 0.375, 0.2244], ["Ge", 0.875, 0.125, 0.2244], ["Ge", 0.625, 0.875, 0.2244], ["Ge", 0.875, 0.625, 0.2244], ["Ge", 0.0, 0.25, 0.1795], ["Ge", 0.25, 0.0, 0.1795], ["Ge", 0.0, 0.75, 0.1795], ["Ge", 0.25, 0.5, 0.1795], ["Ge", 0.5, 0.25, 0.1795], ["Ge", 0.75, 0.0, 0.1795], ["Ge", 0.5, 0.75, 0.1795], ["Ge", 0.75, 0.5, 0.1795], ["Ge", 0.125, 0.125, 0.1346], ["Ge", 0.375, 0.375, 0.1346], ["Ge", 0.125, 0.625, 0.1346], ["Ge", 0.375, 0.875, 0.1346], ["Ge", 0.625, 0.125, 0.1346], ["Ge", 0.875, 0.375, 0.1346], ["Ge", 0.625, 0.625, 0.1346], ["Ge", 0.875, 0.875, 0.1346], ["Ge", 0.9935, 0.0036, 0.0911], ["Ge", 0.2528, 0.25, 0.0901], ["Ge", 0.9984, 0.4989, 0.0871], ["Ge", 0.2541, 0.7483, 0.0916], ["Ge", 0.5027, 0.9901, 0.0901], ["Ge", 0.7435, 0.2565, 0.09], ["Ge", 0.497, 0.4993, 0.0885], ["Ge", 0.7525, 0.7459, 0.0862], ["Ge", 0.1304, 0.3738, 0.0438], ["Ge", 0.3714, 0.1117, 0.0484], ["Ge", 0.1207, 0.8706, 0.0521], ["Ge", 0.3765, 0.6308, 0.0435], ["Ge", 0.6059, 0.3613, 0.0422], ["Ge", 0.8719, 0.1354, 0.047], ["Ge", 0.6209, 0.8668, 0.0409], ["Ge", 0.8707, 0.6161, 0.0366], ["Ge", 0.026, 0.2252, 0.002], ["Ge", 0.2253, 0.0044, 0.0069], ["Ge", 0.0339, 0.7335, 0.002], ["Ge", 0.2392, 0.5192, 0.0009], ["Ge", 0.5028, 0.1963, 0.9969], ["Ge", 0.7369, 0.0173, 0.006], ["Ge", 0.5164, 0.7241, 0.991], ["Ge", 0.7148, 0.4963, 0.9977], ["O", 0.5605, 0.1938, 0.8175], ["Al", 0.385, 0.5969, 0.8247], ["O", 0.335, 0.9385, 0.7054], ["Al", 0.698, 0.4934, 0.6676], ["Al", 0.9899, 0.8252, 0.8568], ["O", 0.5056, 0.5346, 0.8022], ["O", 0.3831, 0.8991, 0.5471], ["O", 0.2808, 0.8218, 0.7665], ["Al", 0.0863, 0.434, 0.7657], ["O", 0.7626, 0.5854, 0.716], ["Al", 0.659, 0.0783, 0.6809], ["O", 0.9854, 0.2764, 0.8614], ["Al", 0.6485, 0.5972, 0.5273], ["Al", 0.6331, 0.1028, 0.5261], ["Al", 0.4277, 0.0714, 0.8187], ["O", 0.1553, 0.439, 0.8931], ["O", 0.0507, 0.1729, 0.7128], ["O", 0.0438, 0.8276, 0.9555], ["O", 0.2711, 0.9324, 0.9612], ["O", 0.1942, 0.7762, 0.5004], ["Al", 0.7465, 0.3748, 0.902], ["Al", 0.2649, 0.8065, 0.8236], ["O", 0.1466, 0.9287, 0.5766], ["Ge", 0.5704, 0.2826, 0.7098], ["O", 0.6286, 0.1115, 0.9815], ["O", 0.3585, 0.0192, 0.6181], ["O", 0.3737, 0.1299, 0.7655], ["Al", 0.6116, 0.2618, 0.6089], ["Al", 0.3152, 0.2631, 0.7404], ["O", 0.1087, 0.096, 0.9876], ["Ge", 0.1506, 0.6316, 0.6934], ["Al", 0.8324, 0.6055, 0.8746], ["O", 0.0689, 0.3757, 0.6637], ["O", 0.0476, 0.0407, 0.5061], ["O", 0.3887, 0.3299, 0.8869], ["O", 0.7863, 0.099, 0.8257], ["O", 0.3085, 0.6022, 0.7041], ["Ge", 0.1333, 0.2403, 0.6713], ["Al", 0.4575, 0.78, 0.574], ["Al", 0.0309, 0.2034, 0.9047], ["Al", 0.6939, 0.2035, 0.7897], ["O", 0.5278, 0.8707, 0.6114], ["O", 0.2666, 0.7864, 0.8893], ["Al", 0.7224, 0.8269, 0.888], ["O", 0.74, 0.6843, 0.9072], ["Al", 0.346, 0.7644, 0.7186], ["O", 0.3034, 0.7159, 0.579], ["O", 0.9704, 0.4473, 0.5845], ["Ge", 0.2632, 0.5716, 0.5973], ["O", 0.754, 0.7834, 0.5907], ["Ge", 0.6395, 0.7033, 0.7156], ["O", 0.7361, 0.4036, 0.9554], ["Al", 0.9404, 0.9403, 0.9334], ["O", 0.5033, 0.9577, 0.7872], ["Ge", 0.7668, 0.0891, 0.8847], ["O", 0.1831, 0.1479, 0.8933], ["Al", 0.4436, 0.0096, 0.7379], ["O", 0.6698, 0.8066, 0.8362], ["O", 0.8752, 0.8637, 0.8929], ["Al", 0.242, 0.8324, 0.5482], ["O", 0.8407, 0.9437, 0.9753], ["O", 0.1471, 0.5848, 0.634], ["O", 0.0814, 0.2874, 0.527], ["O", 0.4323, 0.7561, 0.8347], ["O", 0.7662, 0.2467, 0.5955], ["Al", 0.7879, 0.4187, 0.5917], ["O", 0.4361, 0.1231, 0.8723], ["O", 0.5763, 0.2058, 0.66], ["O", 0.3831, 0.3717, 0.4672], ["O", 0.3968, 0.1927, 0.9571], ["O", 0.9118, 0.0883, 0.9093], ["O", 0.8711, 0.8946, 0.4573], ["O", 0.6908, 0.7728, 0.7625], ["Al", 0.795, 0.7366, 0.801], ["Al", 0.3026, 0.4554, 0.9038], ["O", 0.2882, 0.978, 0.8321], ["Ge", 0.9065, 0.1433, 0.7208], ["O", 0.9366, 0.4406, 0.7419], ["O", 0.9674, 0.6709, 0.8585], ["O", 0.8697, 0.3695, 0.467], ["Al", 0.406, 0.7235, 0.8935], ["O", 0.6774, 0.9751, 0.8995], ["Al", 0.0244, 0.4226, 0.8654], ["O", 0.7001, 0.368, 0.7904], ["O", 0.5352, 0.9903, 0.6919], ["O", 0.9272, 0.6812, 0.7751], ["O", 0.0361, 0.5218, 0.4993], ["O", 0.62, 0.4061, 0.8693], ["O", 0.2005, 0.3384, 0.7629], ["Al", 0.4143, 0.0523, 0.5614], ["O", 0.6359, 0.4113, 0.6208], ["O", 0.0408, 0.0618, 0.8188], ["O", 0.6963, 0.3726, 0.705], ["O", 0.1191, 0.1465, 0.6282], ["O", 0.3205, 0.4685, 0.9591], ["O", 0.047, 0.4889, 0.8156], ["O", 0.4073, 0.7626, 0.6641], ["Al", 0.1574, 0.0338, 0.8533], ["O", 0.6961, 0.2229, 0.8945], ["O", 0.7538, 0.5915, 0.8248], ["O", 0.2248, 0.1627, 0.4689], ["O", 0.7101, 0.9717, 0.5308], ["Al", 0.1577, 0.1609, 0.5171], ["O", 0.8173, 0.1405, 0.6756], ["O", 0.0844, 0.9335, 0.8907], ["O", 0.5847, 0.5408, 0.4809], ["O", 0.8714, 0.46, 0.8862], ["O", 0.6087, 0.6023, 0.9841], ["Al", 0.9951, 0.4951, 0.6401], ["O", 0.9267, 0.0472, 0.588], ["Ge", 0.907, 0.014, 0.8013], ["O", 0.4481, 0.3443, 0.7294], ["O", 0.1062, 0.8063, 0.8204], ["O", 0.7, 0.2069, 0.4947], ["Al", 0.4294, 0.9193, 0.6553], ["O", 0.6895, 0.7988, 0.6772], ["O", 0.5718, 0.5846, 0.681], ["Al", 0.4247, 0.6062, 0.6659], ["Al", 0.0047, 0.9615, 0.5552], ["Al", 0.0733, 0.6474, 0.8077], ["Al", 0.5553, 0.8084, 0.7961], ["O", 0.141, 0.6331, 0.9826], ["Al", 0.1814, 0.8572, 0.9263], ["Al", 0.6377, 0.4859, 0.8211], ["O", 0.1086, 0.5814, 0.7457], ["Ge", 0.0708, 0.431, 0.5433], ["Al", 0.9197, 0.5959, 0.7298], ["O", 0.9356, 0.8393, 0.5362], ["O", 0.5454, 0.1546, 0.5715], ["Al", 0.2147, 0.0555, 0.6033], ["O", 0.4799, 0.763, 0.9393], ["O", 0.6325, 0.1557, 0.7361], ["O", 0.7369, 0.731, 0.5029], ["O", 0.4938, 0.7438, 0.7423], ["O", 0.2406, 0.6387, 0.8155], ["O", 0.276, 0.2272, 0.6884], ["Al", 0.7983, 0.3838, 0.7484], ["O", 0.8355, 0.4816, 0.6412], ["O", 0.7074, 0.0133, 0.6315], ["O", 0.5423, 0.6772, 0.5521], ["O", 0.7443, 0.4983, 0.5485], ["O", 0.3854, 0.5731, 0.8813], ["Ge", 0.1747, 0.9143, 0.7347], ["O", 0.9919, 0.6134, 0.6804], ["O", 0.1787, 0.7837, 0.6959], ["O", 0.8827, 0.0096, 0.7468], ["O", 0.8374, 0.2332, 0.7585], ["Ge", 0.7849, 0.8415, 0.5424], ["Al", 0.6753, 0.8596, 0.6282], ["Al", 0.532, 0.2651, 0.8671], ["O", 0.2679, 0.1191, 0.5541], ["Al", 0.3347, 0.1905, 0.9061], ["O", 0.3759, 0.8826, 0.4568], ["O", 0.2125, 0.4828, 0.5567], ["O", 0.4938, 0.0611, 0.5029], ["Al", 0.8244, 0.1133, 0.6176], ["O", 0.8846, 0.8693, 0.8154], ["O", 0.0027, 0.2788, 0.9519], ["O", 0.3892, 0.5251, 0.6216]]}, "definitions": "The barrier for holes is the channel's valence edge less the insulator's, and that for electrons is the insulator's conduction edge less the channel's. By our own rule, the glass's valence edge passes over one filled level for every 20 anions, which in oxides usually puts it 0.2 to 0.7 eV under the highest, and with nitrogen can put it further. Its conduction edge passes over up to as many empty levels that are spread over fewer than ten atoms.", "notes_on_the_results": {"why_null": "Most of this design's stacks have no gap, so charge can cross their interfaces and pin the line-up. The mean barriers are left null, as are those of each stack with no gap."}, "run_times": ["r²SCAN and HSE06 on the channel's crystal in our DFT code (8 atoms): 44 s on 16 vCPUs (Intel Xeon).", "melt, quench and vibrations of the glass with PET-MAD, 6 runs (117 atoms): 2,836 to 7,201 s each on 4 vCPUs (AMD EPYC).", "r²SCAN relaxation of the glass in our DFT code, 6 runs (117 atoms): 116 to 403 s each on 16 vCPUs (AMD EPYC, Intel Xeon).", "levels of the glass in our DFT code, once with HSE06 and twice with dielectric-dependent PBE0, 6 runs (117 atoms): 180 to 620 s each on 16 vCPUs (AMD EPYC, Intel Xeon).", "melt and quench of the insulator on the channel with PET-MAD, 10 runs (247 atoms): 576 to 3,037 s each on 16 vCPUs (AMD EPYC, Intel Xeon).", "r²SCAN relaxation of the stack in our DFT code, 10 runs (247 atoms): 176 to 418 s each on 16 vCPUs (AMD EPYC, Intel Xeon)."]}